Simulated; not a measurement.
{"formula": "Gd2AlSiI2", "space_group": "P3m1", "property": "Mössbauer parameters", "of": {"nucleus": "155Gd"}, "method": {"name": "r²SCAN+rVV10", "program": "dft", "known_error": "In our tests its isomer shifts missed 17 measured ones by 0.02 mm/s on average, of a range of 0.7."}, "notes": ["The parameters are for atoms at rest. Velocities are for the γ ray of 86.5 keV. The coupling is eQVzz, for the ground level's tabulated quadrupole moment Q of +1270 mb (Stone, IAEA, INDC(NDS)-0833, 2021). A site's number counts its element's sites in the structure's order.", "The isomer shift is against a source in SmPd₃, from the density at the nucleus by a straight line that is fitted to the measured shifts of 17 sites. Thirteen of those sites are in closely related silicides, and none is in an oxide. In our tests on three metals, Vzz was 0.4 to 1.6 times the measured one.", "Spin–orbit coupling is left out, which can move the gradients at and beside Gd and I. In our tests it moved some heavy elements' by next to nothing, and Bi's in Bi₂Se₃ by over half.", "The gradients are those of the magnetic state, whose order, uneven filling of the orbitals or slight distortion can give a site a gradient or an asymmetry that the structure's symmetry forbids.", "The remaining notes are on the crystal's structure and ground state.", "Without a U, r²SCAN+rVV10 can turn an insulating oxide or halide with moments into a metal."], "caution": "The crystal's structure or ground state is in some doubt; see the notes after the results.", "structure": {"cell": {"a": 4.152, "c": 11.549}, "sites": [["Gd", "1a", 0, 0, 0], ["Gd", "1a", 0, 0, 0.3498], ["Al", "1b", "1/3", "2/3", 0.1617], ["Si", "1c", "2/3", "1/3", 0.1901], ["I", "1b", "1/3", "2/3", 0.5264], ["I", "1c", "2/3", "1/3", 0.8237]], "relaxed_in": "r²SCAN+rVV10", "starting_structure": "a calculated one from the Open Quantum Materials Database"}, "values": {"sites": {"Gd1": {"isomer_shift_mm_per_s": 0.62, "quadrupole_coupling_mm_per_s": -0.08, "Vzz_1e21_V_per_m2": -0.183, "asymmetry": 0.54, "Vzz_axis": "along its bonds to Al and I"}, "Gd2": {"isomer_shift_mm_per_s": 0.62, "quadrupole_coupling_mm_per_s": -1.3, "Vzz_1e21_V_per_m2": -2.95, "asymmetry": 0.18, "Vzz_axis": "along c"}}, "mean_isomer_shift_mm_per_s": 0.62}, "ground_state": {"method": "r²SCAN+rVV10", "program": "dft", "energy_above_hull_meV_per_atom": 0, "magnetic_order": "antiferromagnetic"}, "notes_on_the_results": {"notes": ["At Gd1, a coarser mesh of k-points changes the quadrupole coupling by 0.02 mm/s.", "No hyperfine field is given, since in our tests at Eu and Gd its contact part was 3 to 8 times the whole measured field.", "The remaining notes are on the crystal's structure and ground state.", "r²SCAN+rVV10 can choose the wrong magnetic order in a metal."]}, "run_times": {"this_property": ["r²SCAN+rVV10 single point with electric field gradients, 2 runs (12 atoms, spin-polarised): 55 s (270 k-points) and 93 s (528 k-points) on 16 vCPUs (AMD EPYC)."]}}